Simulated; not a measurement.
{"formula": "C16H12Cl2O2", "space_group": "P-1", "property": "spin–orbit splittings at the band edges", "method": {"name": "r²SCAN with spin–orbit coupling", "program": "dft", "known_error": "In our tests on 11 semiconductors with no atom heavier than tellurium, r²SCAN's split-off energies were typically 5% under the measured ones (in Carrier and Wei, arXiv:cond-mat/0403409), while its gaps are usually too narrow, and its spin splittings have had only one test against measurement (Sakano et al., arXiv:1205.3005)."}, "notes": ["The bands, and so the gap, were made self-consistent with spin–orbit coupling, with no atom moved.", "The crystal has an inversion, which with time reversal keeps every level twofold, so no band's spins are split.", "Coordinates of k are in the reciprocal axes of the conventional cell.", "The remaining notes are on the crystal's structure and ground state.", "In a crystal of molecules, the gap in r²SCAN+rVV10 was typically 35 to 45% narrower than by G₀W₀ in our tests."], "values": {"r²SCAN_gap_without_the_coupling_eV": 2.75, "r²SCAN_gap_with_the_coupling_eV": 2.75, "valence_top_at": "near k = (0.42, 0.33, 0.17)", "conduction_bottom_at": "near k = (0.17, 0, 0.42)", "valence_spin_splitting_meV": 0, "valence_spin_splitting_coefficient_α_eV_Å": 0, "conduction_spin_splitting_meV": 0, "conduction_spin_splitting_coefficient_α_eV_Å": 0}, "structure": {"cell": {"a": 7.096, "b": 9.871, "c": 9.87, "alpha": 85.98, "beta": 73.95, "gamma": 69.32}, "sites": [["C", "2i", 0.0754, 0.254, 0.2356], ["C", "2i", 0.0766, 0.2216, 0.6218], ["C", "2i", 0.0815, 0.2537, 0.0782], ["C", "2i", 0.1019, 0.993, 0.3067], ["C", "2i", 0.1167, 0.9691, 0.6518], ["C", "2i", 0.1406, 0.7413, 0.3409], ["C", "2i", 0.1458, 0.7307, 0.884], ["C", "2i", 0.1705, 0.7087, 0.726], ["C", "2i", 0.1901, 0.3299, 0.9643], ["C", "2i", 0.2036, 0.1029, 0.2721], ["C", "2i", 0.2045, 0.0773, 0.6167], ["C", "2i", 0.2294, 0.8477, 0.305], ["C", "2i", 0.2443, 0.816, 0.9435], ["C", "2i", 0.2584, 0.1676, 0.9599], ["C", "2i", 0.2573, 0.8155, 0.6348], ["C", "2i", 0.3022, 0.6557, 0.9635], ["H", "2i", 0.103, 0.3902, 0.8917], ["H", "2i", 0.1466, 0.3047, 0.5947], ["H", "2i", 0.1448, 0.888, 0.0332], ["H", "2i", 0.2213, 0.1155, 0.883], ["H", "2i", 0.2409, 0.6292, 0.3413], ["H", "2i", 0.2429, 0.6177, 0.0667], ["H", "2i", 0.291, 0.3781, 0.9909], ["H", "2i", 0.3727, 0.0479, 0.5865], ["H", "2i", 0.3601, 0.8531, 0.8708], ["H", "2i", 0.3975, 0.8208, 0.277], ["H", "2i", 0.4058, 0.108, 0.9832], ["H", "2i", 0.4541, 0.5862, 0.9023], ["O", "2i", 0.3888, 0.0722, 0.2613], ["O", "2i", 0.4338, 0.7788, 0.5581], ["Cl", "2i", 0.1641, 0.3827, 0.29], ["Cl", "2i", 0.3212, 0.5298, 0.6593]], "relaxed_in": "r²SCAN+rVV10", "starting_structure": "a measured one from the Crystallography Open Database"}, "ground_state": {"method": "r²SCAN+rVV10", "program": "dft", "energy_above_hull_meV_per_atom": 299, "magnetic_order": "none"}, "notes_on_the_results": {"notes": ["Without the coupling, neither edge is a threefold level that lies clear of the other bands, so no split-off energy is given.", "The remaining notes are on the crystal's structure and ground state.", "Its volume ends 6% smaller than in the measured structure from which it began. The calculation leaves out thermal and zero-point expansion."]}, "run_times": {"this_property": ["r²SCAN single point, 2 runs (64 atoms): 19 s (80 k-points) and 24 s (18 k-points) on 16 vCPUs.", "r²SCAN single point with band energies, 3 runs (64 atoms, 18 k-points): from 7 s (bands at 15 k-points) to 14 s (bands at 67 k-points) on 16 vCPUs (AMD EPYC), summing to 35 s.", "r²SCAN+SOC single point with band energies (64 atoms, 18 k-points, with a search for the band edges over many further k-points): 49 s on 16 vCPUs (Intel Xeon).", "Together these used 34 vCPU-minutes."]}}